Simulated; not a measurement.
{"formula": "Bi2B8O15", "space_group": "P2_1", "property": "elastic stiffness", "method": {"name": "r²SCAN, from the stresses under strains of about 1% with the atoms relaxed, at 0 K", "program": "dft", "known_error": "In our tests of r²SCAN on semiconductors and insulators without moments, the bulk modulus was typically 6% from the measured one (167 crystals), and the shear modulus 4%, mostly too high (57)."}, "notes": ["The constants are the independent ones, in Voigt's notation, with x along a and y in the plane of a and b.", "The first three moduli are a polycrystal's, as Hill's means of Reuss's and Voigt's bounds, and they give the sound speeds and the Debye temperature. The hydrostatic bulk modulus is a single crystal's, in the limit of zero pressure. The minimum conductivity is Cahill's estimate of what vibrations alone would carry in the same solid fully disordered, at high temperature, and isn't the crystal's.", "An elastically stable crystal can still have unstable vibrations.", "The values leave out spin–orbit coupling.", "The remaining notes are on the crystal's structure and ground state.", "With spin–orbit coupling a gap in r²SCAN is usually too narrow, so it needn't be nearer the real one than the gap without."], "caution": "Some of these results are doubtful; see the notes after them.", "structure": {"cell": {"a": 4.324, "b": 22.235, "c": 6.489, "beta": 105.02}, "sites": [["Bi", "2a", 0.112, 0, 0.3948], ["Bi", "2a", 0.3243, 0.1366, 0.165], ["B", "2a", 0.0442, 0.3204, 0.2809], ["B", "2a", 0.0658, 0.2944, 0.9301], ["B", "2a", 0.072, 0.1385, 0.5827], ["B", "2a", 0.1153, 0.2513, 0.588], ["B", "2a", 0.1876, 0.8861, 0.0107], ["B", "2a", 0.216, 0.4979, 0.2349], ["B", "2a", 0.349, 0.6354, 0.2017], ["B", "2a", 0.3632, 0.9958, 0.9821], ["O", "2a", 0.0867, 0.3063, 0.4884], ["O", "2a", 0.0995, 0.096, 0.4169], ["O", "2a", 0.1048, 0.1987, 0.4852], ["O", "2a", 0.1109, 0.0021, 0.7825], ["O", "2a", 0.1124, 0.8441, 0.1482], ["O", "2a", 0.1177, 0.8723, 0.7951], ["O", "2a", 0.1543, 0.2522, 0.8064], ["O", "2a", 0.1601, 0.2838, 0.1468], ["O", "2a", 0.1728, 0.641, 0.9963], ["O", "2a", 0.2435, 0.6344, 0.3805], ["O", "2a", 0.3251, 0.1304, 0.7819], ["O", "2a", 0.3209, 0.4971, 0.0551], ["O", "2a", 0.3242, 0.9378, 0.0918], ["O", "2a", 0.3392, 0.0405, 0.1433], ["O", "2a", 0.3933, 0.4944, 0.4403]], "relaxed_in": "r²SCAN", "starting_structure": "a calculated one from the Materials Project"}, "values": {"bulk_modulus_GPa": 28.7, "shear_modulus_GPa": 21.3, "young_modulus_GPa": 51.3, "poisson_ratio": 0.2, "elastically_stable": true, "elastic_constants_GPa": {"C11": 135, "C12": 1.8, "C13": 33.6, "C22": 19.4, "C23": 1.6, "C33": 145, "C44": 26.9, "C55": 43.9, "C66": 4.6, "C15": -21.1, "C25": 1.9, "C35": -39.3, "C46": -6.1}, "density_g_per_cm3": 4.1, "hydrostatic_bulk_modulus_GPa": 16.0, "bulk_modulus_bounds_GPa": [16.0, 41.5], "shear_modulus_bounds_GPa": [10.1, 32.6], "universal_anisotropy_index": 13, "bulk_over_shear_modulus": 1.35, "young_moduli_along_x_y_z_GPa": [122, 19.2, 108], "linear_compressibilities_along_x_y_z_per_TPa": [6.15, 49.7, 6.76], "longitudinal_sound_speed_km_per_s": 3.73, "transverse_sound_speed_km_per_s": 2.28, "mean_sound_speed_km_per_s": 2.52, "debye_temperature_K": 327, "minimum_lattice_thermal_conductivity_W_per_m_K": 0.88}, "ground_state": {"method": "r²SCAN", "program": "dft", "energy_above_hull_meV_per_atom": 10, "magnetic_order": "none"}, "notes_on_the_results": {"notes": ["The crystal is so anisotropic that its polycrystal's moduli are only a rough guide.", "The remaining notes are on the crystal's structure and ground state.", "The ground state's band edges weren't searched for again with spin–orbit coupling, so its gap with that may be too wide.", "Without spin–orbit coupling, a wide gap in r²SCAN of an oxide of Bi is typically within about 10% of the measured edge of absorption."]}, "run_times": {"this_property": ["r²SCAN relaxation in a fixed cell for the elastic constants, 9 runs (50 atoms, 36 k-points): from 65 s (5 steps) to 2.7 min (8 steps) on 16 vCPUs (AMD EPYC), summing to 17 min."]}}